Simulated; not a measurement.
{"formula": "Sc4SeS5", "space_group": "C2/m", "property": "point defect", "of": {"defect": "Mg on Sc's site", "site": ["Sc", "4i", 0.495, 0, 0.7297]}, "method": {"name": "HSE06 supercell at one k-point, with the atoms held where r²SCAN left them after a search in PBEsol, and corrected for its size", "program": "VASP 6.6.1, with our DFT code for the band gap and the permittivities, and pydefect 0.10.1 for the correction", "known_error": "Only two deep acceptors' levels were checked, which were 0.06 and 0.13 eV deeper than measured; it binds localised holes less deeply than our study in r²SCAN, by up to 2 eV in the widest gaps."}, "notes": ["This Mg has no valence electron left to give once the defect's charge is −1, so at +1 the further holes are on the host's atoms. Only the nearest neighbours are listed, so longer bonds may be left out."], "caution": "Some of these results are doubtful; see the notes after them.", "structure": {"cell": {"a": 16.132, "b": 3.732, "c": 7.65, "beta": 105.49}, "sites": [["Sc", "4i", 0.1809, 0, 0.1175], ["Sc", "4i", 0.495, 0, 0.7297], ["Se", "2a", 0, 0, 0], ["S", "2c", 0, 0, 0.5], ["S", "4i", 0.3386, 0, 0.1343], ["S", "4i", 0.3379, 0, 0.674]], "relaxed_in": "r²SCAN", "starting_structure": "a calculated one from the Alexandria database"}, "values": {"host_band_gap_eV": 0.99, "stable_charges": null, "transition_levels": [{"charges": "+1/0", "above_valence_band_eV": null, "below_conduction_band_eV": null}, {"charges": "0/-1", "above_valence_band_eV": null, "below_conduction_band_eV": null}]}, "ground_state": {"method": "r²SCAN", "program": "our DFT code", "energy_above_hull_meV_per_atom": 95, "magnetic_order": "none"}, "notes_on_the_results": {"notes": ["Charges from +1 to −1 were calculated, in a supercell of 50 atoms whose images lie 9.8 Å apart. There, at one mean-value k-point, away from Γ, VASP relaxed eleven defect structures with PBEsol, and then, with r²SCAN, the best at each charge that the defect held. A relaxation stops, often at its first step in the second functional, once it is predicted to gain under 4 meV more in the first or 8 meV in the second, and that gain is counted. One that runs out of steps may have up to 50 meV left. The size correction (after Kumagai and Oba) uses a static permittivity of 14 to 21 by axis, from our DFT code's perturbation theory with r²SCAN. That functional gives this crystal a direct gap of only 0.44 eV, so the permittivity is a rough one, from a coarse k-mesh that avoids the points of high symmetry. Of two sites it is on the one that is lowest at a charge of −1, by 0.59 eV in PBEsol. Its other charges were started only there, and on another site its levels may differ.", "VASP then ran HSE06 on three of the defect's structures and on the perfect cell, with the atoms held. Those are the states that were stable in r²SCAN or might become so, and the hybrid hasn't tested any other charge. The valence-band top is the perfect cell's highest level, moved by r²SCAN's step from its k-point to the true top, and the gap of 1.0 eV is HSE06's by our DFT code.", "As the Fermi level rises through the gap, the defect's charge seems to go from +1 to 0, then −1. (+1/0) isn't settled: at a charge of 0, the study in r²SCAN, with self-interaction taken out, traps its hole, and the hybrid binds it less than that study does, and by under 0.6 eV if at all, on a structure from that study. The charge of +1 may not be stable at all, since the state at a charge of 0 may lie lower. (0/−1) isn't settled: at a charge of 0, the study in r²SCAN, with self-interaction taken out, traps its hole, and the hybrid binds it less than that study does, and by under 0.6 eV if at all, on a structure from that study. Whatever that state's energy, the charges +1 and −1 cross 0.16 eV above the valence-band top and 0.83 eV below the conduction-band bottom, so the acceptor level is at least that deep.", "Counting from the valence-band top, the study from r²SCAN's energies, in the same gap, has (0/−1) at 0.30 eV. That study's energy at a charge of 0 isn't plain r²SCAN's, whose self-interaction tends to spread a carrier. The trapped hole's energy is taken from its orbital, as calculated in the same structure without that carrier.", "At a charge of −1, it has 4 S at 2.48 to 2.61 Å and 2 Se at 2.84 Å, where Sc had 4 S at 2.46 to 2.61 Å and 2 Se at 2.77 Å. At a charge of +1, it has 4 S at 2.37 to 2.56 Å and 2 Se at 2.67 to 2.95 Å, where Sc had 4 S at 2.46 to 2.61 Å and 2 Se at 2.77 Å, and lies 0.4 Å off the site, and one S atom has moved 1.3 Å off its site, and two S have formed a bond of 2.12 Å.", "With self-interaction taken out, the study in r²SCAN traps a hole 0.30 eV from the valence-band top, at a charge of 0. Methods can differ by half an eV or more on such a carrier, even on one structure.", "These further numbers aren't settled. A state at a charge of 0 isn't counted, since a carrier is bound less than in r²SCAN with its self-interaction taken out. If it is counted, then by HSE06's own states, at +1, 0 and −1, (+1/0) lies 0.13 eV above the valence-band top, and (0/−1) lies 0.18 eV above the valence-band top.", "No starting structure put a second hole into the first one's distortion, so a state with two may lie lower than any here, which would deepen its level or add one.", "The remaining notes are on the crystal's structure and ground state.", "In r²SCAN, a gap as narrow as this crystal's is often half the real one, or less."]}, "run_times": {"this_property": ["Our DFT code, r²SCAN single point (10 atoms, 36 k-points): 7 s on 4 vCPUs (AMD EPYC).", "Our DFT code, HSE06 single point with band energies (10 atoms, 80 k-points, bands at 2 k-points): 2.3 min on 16 vCPUs (AMD EPYC).", "Our DFT code, r²SCAN single point with band energies (10 atoms, 96 k-points, bands at 4 k-points): 12 s on 4 vCPUs (AMD EPYC).", "Our DFT code, r²SCAN DFPT permittivity and Born charges with their ground state (10 atoms, 36 k-points): 82 s on 16 vCPUs (AMD EPYC).", "Our DFT code, r²SCAN DFPT Γ-point phonons with their ground state (10 atoms, 36 k-points): 5.0 min on 16 vCPUs (AMD EPYC).", "pydefect, finite-size charge corrections, 21 runs: 2 to 5 s each on 4 vCPUs (AMD EPYC), summing to 60 s.", "Its runs, timed or not, include those on the perfect crystal, and the semilocal search for the defect's structures."]}}